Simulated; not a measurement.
{"formula": "V5Fe4P4", "space_group": "I4/m", "property": "magnetocrystalline anisotropy and orbital moments", "method": {"name": "r²SCAN with spin–orbit coupling, in the projected form, by second variation, summed by tetrahedra, without the spins' canting", "program": "dft", "known_error": "On 20 ferromagnetic metals in our tests, given their measured structures and orders, it had the measured easy direction for 16 and the anisotropy constant within a factor of two for 10, but another order can reverse its sign. r²SCAN has no unique form for spins that can tilt. On 60 random magnets with small cells, in the DFT code but with smearing, older PAW data and coarser k-meshes, the spin–orbit part in its multicollinear form, which we trust less, differed from the projected form's by a median of 21%, and had the other sign for 6."}, "notes": ["These values belong to the calculated collinear order, which may well not be the real one, and another order would have others.", "The anisotropy field is 2K/M, the magnetic hardness is √(K/μ₀M²), and the bound on the energy product is for a coercivity as large as that field.", "The anisotropy is for 0 K, and includes the dipolar energy. We haven't tested the orbital moments against measurements.", "The remaining notes are on the crystal's structure and ground state.", "r²SCAN puts the magnetic metals Cr, Fe and Co too low in energy beside many of their compounds, so one that has been made can seem unstable, most of all where that element is among its competing phases.", "r²SCAN can give a metal moments that are too large, or that the real one lacks, and can choose the wrong order."], "structure": {"cell": {"a": 9.808, "c": 3.289}, "sites": [["V", "2a", 0, 0, 0], ["V", "8h", 0.3068, 0.3787, 0], ["Fe", "8h", 0.1026, 0.5912, 0], ["P", "8h", 0.0636, 0.2411, 0]], "relaxed_in": "r²SCAN", "starting_structure": "a guess, made by putting other elements into a known structure and scaling its cell"}, "values": {"anisotropy_constant_MJ_per_m3": 0.49, "anisotropy_energy_meV_per_magnetic_atom": 0.054, "easy_axis": "c", "direction_is_clear_of_the_k_point_error": true, "anisotropy_field_T": 1.4, "magnetic_hardness_parameter": 0.9, "bound_on_the_energy_product_kJ_per_m3": 151, "spin_magnetisation_T": 0.87, "orbital_moments_μB": {"spins along c": {"V1": -0.01, "V2": -0.004, "Fe": 0.052}, "spins along a": {"V1": -0.01, "V2": 0.0, "Fe": 0.048}}}, "ground_state": {"method": "r²SCAN", "program": "dft", "energy_above_hull_meV_per_atom": 51, "magnetic_order": "ferrimagnetic"}, "notes_on_the_results": {"notes": ["In the calculated order, spins are parallel out to 2.69 Å, and opposed in all of the V1–V2 pairs at 2.78 Å and in none of the Fe–V2 pairs at 2.89 Å. An element's sites are numbered as they come in the structure. The real crystal's pattern can be another.", "Spin–orbit coupling is added to the collinear state by second variation. In r²SCAN the spin moments within atomic spheres are V1 −0.72, V2 0.71, Fe 2.44, P −0.04 μB. The magnetic atoms are taken to be those of V1, V2 and Fe.", "The easy axis is c. Spins at right angles to it, along a, cost 0.054 meV per magnetic atom more, so K = 0.49 MJ/m³, to within about 0.01 from the k-points and how they are summed.", "In meV per magnetic atom, the energy along a less that along c is made of +0.0382 from spin–orbit coupling in second variation with smearing, +0.0032 from removing the smearing and +0.0123 from the dipolar fields between the atoms (without a sample's shape). Half the change in each element's spin–orbit energy is V +0.0221, Fe +0.0174, P −0.0012. That splits what two elements cause together equally between them, and would add up to the first part if second order were exact.", "Orbital moments are means over a site's atoms, projected on orthogonalised (Löwdin) atomic orbitals, in second variation, and positive where parallel to the atom's spin.", "The dipolar part is summed over the spin density of the run without spin–orbit coupling. It leaves out each atom's field on itself, taking an atom to be all the points that lie nearest to it.", "In its projected form, r²SCAN sees the spin density only along the direction that is being tested, so a tilt of the spins away from that direction has no exchange field. Symmetry lets the spins cant when they lie along some of these directions. The projected form leaves out the energy of that canting, which can exceed the whole anisotropy, and reverse its sign.", "The finest k-mesh has 2,560 points. The directions' energies are summed on it by tetrahedra, which have no smearing but converge more slowly with the k-mesh. The density, the spin and orbital moments and the elements' shares have a Gaussian smearing of 0.1 eV. The PAW data and the cutoff, of 561 eV, are the defaults of the DFT code."]}, "run_times": {"this_property": ["r²SCAN single point (13 atoms, 320 k-points, spin-polarised): 50 s on 4 vCPUs (Intel Xeon).", "NumPy and SciPy, dipolar sum over the spin density: 9 s on 4 vCPUs (Intel Xeon).", "r²SCAN single point with force-theorem magnetic anisotropy, continued from the converged state (13 atoms, 320 k-points, 2,560-point k-mesh for the non-self-consistent bands, spin-polarised): 5.8 min on 4 vCPUs (Intel Xeon).", "Together these used 27 vCPU-minutes."]}}